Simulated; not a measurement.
{"step": "SiCl2I2* → SiCl2I* + I*", "face": "C54-TiSi₂(111)", "about": "Part of a network of reactions for the thermal atomic layer deposition of TiSi2 on itself. The slab was cut from the crystal at rev-vdW-DF2's lattice (a = 4.805, b = 8.267, c = 8.541 Å), and is 6.9 Å thick, with its lowest 42% of atoms held and Si outermost. In rev-vdW-DF2 it had the lowest surface energy of 26 endings of 9 low-index faces that aren't polar, each in its smallest cell, at chemical potentials midway between those of the film's equilibria with its two neighbouring solids. In rev-vdW-DF2's tests of this slab with Cl, CO and an adatom, a finer k-mesh than the energies' moved an energy of adsorption by up to 0.01 eV (1.1%), a wider cell (where the site was the same) by 0.006 eV (0.5%), and more held layers by 0.04 eV (3.5%), where the percentages are of those energies' mean size. The film is taken to be this form of the crystal, though it may grow in another, or be amorphous.", "method": "Plane-wave PAW DFT in our DFT code. rev-vdW-DF2 made the structures and vibrations, from starts that learned potentials proposed, and r²SCAN+rVV10, optB88-vdW and RPBE are single points on those structures. optB88-vdW is close kin to rev-vdW-DF2, so their agreement shows little, and RPBE has no dispersion, so it binds large fragments too weakly. A star marks what is adsorbed. Each fragment is alone in its cell on a clean face, where a film that grows is crowded and rough. Energies are electronic, with no zero-point energy unless they say so. The slab is Ti24Si48, with its lowest 30 atoms held, in a cell of 1.36 nm² by 25 Å, with a dipole correction. Its k-mesh is 2×2 shifted for structures and 3×3 for energies, which are extrapolated from a Gaussian smearing of 0.2 eV. Each energy had a search for lower electronic states. rev-vdW-DF2's also tested for a magnet, and the other methods have spin only where it found one. Wavenumbers are with the slab held still, so by the reduced mass the stretch of a bond to one of its atoms is too low, by up to about half where that atom is much the lighter. Reactants and products are each at their lowest found, and apart, from runs that aren't among those timed here. For a metal complex that any cycle doses, a whole silane, H2, O2, O3 and N2O, that is only among the forms in which it lands from the gas. Free molecules and solids were relaxed in rev-vdW-DF2 too, in cells and meshes of their own, and each method has one cutoff for them and the slab. Atoms count as bonded within 1.22 times the sum of their covalent radii plus 0.1 Å, and hollows of different stacking aren't told apart.", "search": "The learned potential PET-MAD began 18 scans and 40 guesses with the bonds half made, and refined the lowest, which it also tried at 24 other places. Another learned potential climbed from 32 copies of the lowest tops. DFT tried 4 of the lowest paths, and a lower one may exist. Moves between sites and conformers are taken to be faster than the step. One calculator jumped between all these structures, which is the likely cause of any warning on its trajectory's energy.", "known_errors": ["Against 15 barriers of small molecules on Ru, Rh, Ir and NiAl, derived from measurements (three are those of functionals that match molecular beams, one of them RPBE), the mean absolute error was 0.41 eV (46% of the mean size) in rev-vdW-DF2, 0.50 (55%) in r²SCAN+rVV10, 0.35 (39%) in optB88-vdW and 0.16 (18%) in RPBE. On average rev-vdW-DF2 put the 7 from the gas 0.56 eV (77%) too low, the 5 splittings on the surface 0.29 eV (31%) too low and the 3 recombinations 0.28 eV (22%) too high. In rev-vdW-DF2, 29 differences between them of over 0.2 eV (0.87 on average) were 58% off, and 86% had the right sign. So rev-vdW-DF2 missed our pass mark (0.2 eV and 25%, with differences under 50% off and 85% right in sign). RPBE met it. Trends between faces are barely tested. No measured case had a halogen, a precursor or a large ligand, or was on Mo or a silicide.", "A random 162 steps were searched again on PET-MAD alone, about three times as hard and from another seed. In rev-vdW-DF2 its top was over 0.1 eV lower (about 14% of a typical barrier) in 24, and that much higher in 11. Only 10 of the lower ones were converged saddles that lead to the products, and those were at most 0.5 eV lower.", "As a test of the program alone, VASP made r²SCAN+rVV10 single points on the same structures for 1099 steps of smaller fragments without spin. Its barriers differed from our DFT code's by a mean 0.004 eV (0.6% of their mean size), and by at most 0.03."], "outcome": "The top is a saddle that was converged on DFT's forces, with a negative curvature along its mode. DFT relaxations from its two sides gave the structures before and after it. Those could stop at 0.05 eV/Å, so either may be a shelf and no true minimum.", "top_above_the_reactants_eV": {"rev-vdW-DF2": 0.2, "r²SCAN+rVV10": 0.29, "optB88-vdW": 0.22, "RPBE": 0.25, "range": "0.09 eV, 37% of their mean size (0.09 eV without RPBE)"}, "top_above_the_free_molecule_eV": {"rev-vdW-DF2": -0.41, "r²SCAN+rVV10": -0.29, "optB88-vdW": -0.47, "RPBE": 0.65, "range": "1.12 eV, 246% of their mean size (0.18 eV without RPBE)", "signs": "differ, but only by RPBE's"}, "reaction_energy_eV": {"rev-vdW-DF2": -1.19, "r²SCAN+rVV10": -1.11, "optB88-vdW": -1.12, "RPBE": -0.97, "range": "0.22 eV, 20% of their mean size (0.08 eV without RPBE)", "signs": "agree"}, "rates": {"about": "By transition-state theory, at kT/h over the highest in free energy of the top and the two sides, with no tunnelling, diffusion or count of equivalent paths. Where two fragments meet, a constant is per site, and is to be multiplied by both coverages. The adsorbate's atoms vibrate harmonically on a rigid slab, with imaginary modes and those under 50 cm⁻¹ raised to that, which understates the entropy of what is loosely bound.", "°C": [200, 300, 400], "forward": {"rev-vdW-DF2_zero_point_change_to_the_top_eV": -0.02, "rev-vdW-DF2_prefactor_over_the_top_at_300_°C_per_s": "3.1e+12", "log10_rate_constant_per_s": {"rev-vdW-DF2": [10.5, 10.9, 11.1], "r²SCAN+rVV10": [9.5, 10.0, 10.4], "optB88-vdW": [10.3, 10.7, 11.0], "RPBE": [10.0, 10.4, 10.8], "range": [1.0, 0.9, 0.7], "range_without_RPBE": [1.0, 0.9, 0.7]}}, "backward": {"rev-vdW-DF2_zero_point_change_to_the_top_eV": 0.0, "rev-vdW-DF2_prefactor_over_the_top_at_300_°C_per_s": "2.6e+12", "log10_rate_constant_per_s": {"rev-vdW-DF2": [-2.4, 0.2, 2.0], "r²SCAN+rVV10": [-2.5, 0.1, 1.9], "optB88-vdW": [-1.9, 0.6, 2.4], "RPBE": [-0.6, 1.7, 3.3], "range": [1.9, 1.6, 1.4], "range_without_RPBE": [0.6, 0.5, 0.5]}}, "from_the_gas": {"about": "Of an ideal gas that is trapped at every collision, and then either leaves or takes this step, on 15 sites a nm².", "collisions_per_site_and_s_at_10_Pa": [4300.0, 3900.0, 3600.0], "log10_chance_per_collision": {"rev-vdW-DF2": [-0.9, -1.4, -1.7], "r²SCAN+rVV10": [-2.1, -2.4, -2.7], "optB88-vdW": [-0.4, -0.9, -1.3], "RPBE": [-12.1, -10.7, -9.6], "range": [11.7, 9.8, 8.3], "range_without_RPBE": [1.7, 1.5, 1.4]}}}, "in_rev-vdW-DF2": {"apart": {"SiCl2I2*": "I to 1 Ti", "SiCl2I*": "Si to 1 Si and 1 Ti; I to 1 Si", "I*": "I to 1 Si and 1 Ti"}, "along_the_path": {"before": {"eV_against_the_top_on_the_structures_mesh": -0.13, "parting_Si2–I5_Å": 2.53, "bonded": "I to 1 Ti"}, "top": {"eV_against_the_top_on_the_structures_mesh": 0.0, "parting_Si2–I5_Å": 2.7, "bonded": "I to 1 Si and 1 Ti"}, "after": {"eV_against_the_top_on_the_structures_mesh": -0.89, "parting_Si2–I5_Å": 3.93, "bonded": "Si to 1 Si; I to 1 Si and 1 Ti"}}, "at_the_top": {"bonds_to_the_slab_Å": {"I5–Ti(s)": [2.9], "I5–Si(s)": [3.05]}, "own_bonds_Å": {"Cl1–Si2": 2.08, "Si2–Cl3": 2.08, "Si2–I4": 2.49, "Si2–I5": 2.7}, "bader_charge_e": -0.28, "bader_charges_e": {"Cl1": -0.72, "Si2": 1.81, "Cl3": -0.72, "I4": -0.39, "I5": -0.27}, "work_function_eV": {"clean": 4.68, "with_it": 4.99}, "d_band_centre_of_the_bonded_atoms_when_clean_eV": 1.13, "largest_move_of_a_slab_atom_Å": 0.15, "wavenumbers_cm-1": "57i 12 19 34 41 47 72 84 104 115 134 206 333 467 503", "structure_Å": "Cl1 0.00 0.00 2.85; Si2 -2.07 -0.04 3.07; Cl3 -2.32 -0.66 5.05; I4 -3.09 2.23 3.03; I5 -3.43 -2.11 2.01; Ti(s) -3.35 -1.95 -0.88; Si(s) -5.00 -3.76 -0.02"}}, "notes": ["SiCl2I2* is taken as it lands from the gas, with no full bond from its Si to the slab. A form with one may be much lower, and may be the one in which it lands on another face.", "In RPBE the reactant lies above the free molecule at this structure, so that method's rates here mean little."], "run_times": ["a search for a fragment's poses with the learned potential PET-MAD (77 atoms): 484 s on 16 vCPUs (AMD EPYC).", "a search for a step's saddles with the learned potential PET-MAD (77 atoms): 916 s on 16 vCPUs (AMD EPYC).", "rev-vdW-DF2 search for a saddle and its ends in our DFT code, with the learned potential PET-MAD choosing the steps, 2 runs (77 atoms): 373 to 699 s each on 16 vCPUs (AMD EPYC).", "rev-vdW-DF2 relaxation of a slab in our DFT code (72 atoms): 25 s on 16 vCPUs (AMD EPYC).", "rev-vdW-DF2 single point on a slab in our DFT code, with a search for lower electronic states, 3 runs (72 to 77 atoms): 14 to 295 s each on 16 vCPUs (AMD EPYC).", "r²SCAN+rVV10 single point on a slab in our DFT code, with a search for lower electronic states, 2 runs (72 to 77 atoms): 85 to 151 s each on 16 vCPUs (AMD EPYC).", "optB88-vdW single point on a slab in our DFT code, with a search for lower electronic states, 2 runs (72 to 77 atoms): 27 to 44 s each on 16 vCPUs (AMD EPYC).", "RPBE single point on a slab in our DFT code, with a search for lower electronic states, 2 runs (72 to 77 atoms): 19 to 43 s each on 16 vCPUs (AMD EPYC).", "searches for saddles and their ends with a learned potential, and not DFT (77 atoms): 22 s on one shared H100.", "rev-vdW-DF2 force constants of an adsorbate by finite differences in our DFT code (77 atoms): 527 s on 16 vCPUs (AMD EPYC)."]}